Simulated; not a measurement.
{"formula": "Gd3MnGaS7", "space_group": "P6_3", "property": "Bader charges", "method": {"name": "r²SCAN, with Bader's analysis of the density", "program": "our DFT code", "known_error": "In our tests on over 100 crystals, our DFT code's and VASP's mean charges of an element differed by 0.01 e in the median, and by about 0.3 e at most, in perchlorates, where our DFT code's match a calculation with all the electrons."}, "notes": ["Sites are numbered by element in the order of the structure's list, and are given only where an element's atoms differ by 0.05 e or more.", "A Bader charge is not an oxidation state: in a salt it's usually smaller, and in an alloy it also counts how the atoms share the space.", "Our own script averages the atoms' charges, and gives any maximum of the density on a bond between two like atoms of a non-metal or metalloid to those atoms.", "The remaining notes are on the crystal's structure and ground state.", "r²SCAN can choose the wrong magnetic order, or give one to a crystal that really has none."], "caution": "The crystal's structure or ground state is in some doubt; see the notes after the results.", "values": {"mean_charges_e": {"Gd": 1.96, "Mn": 1.21, "Ga": 1.32, "S": -1.2}, "charges_of_unlike_sites_e": {"S1": -1.15, "S2": -1.14, "S3": -1.28}, "mean_basin_volumes_Å3": {"Gd": 16.7, "Mn": 10.7, "Ga": 11.5, "S": 26.0}}, "structure": {"cell": {"a": 9.771, "c": 6.157}, "sites": [["Gd", "6c", 0.1519, 0.3787, 0], ["Mn", "2a", 0, 0, 0.3163], ["Ga", "2b", "1/3", "2/3", 0.4237], ["S", "2b", "1/3", "2/3", 0.7886], ["S", "6c", 0.0917, 0.5718, 0.2677], ["S", "6c", 0.1022, 0.2407, 0.5816]], "relaxed_in": "r²SCAN", "starting_structure": "a calculated one from the Materials Project"}, "ground_state": {"method": "r²SCAN", "program": "our DFT code", "energy_above_hull_meV_per_atom": 1, "magnetic_order": "antiferromagnetic"}, "notes_on_the_results": {"notes": ["The remaining notes are on the crystal's structure and ground state.", "Without a U, the gap in r²SCAN of a compound with moments on an open d shell can be several times too narrow."]}, "run_times": {"this_property": ["Our DFT code, r²SCAN single point with Bader charges (48 atoms, 48 k-points, spin-polarised): 9.3 min on 16 vCPUs (AMD EPYC)."]}}